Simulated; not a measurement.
{"film": "amorphous In–Zn oxide (In:Zn = 1:5)", "defect": "one added H", "method": "Plane-wave PAW DFT in VASP 6.6.1, with the potentials In_d, Ga_d_GW, Zn, O and H, at 450 eV, in a periodic amorphous cell of about 72 metal atoms, made self-consistent at the one k-point (¼, ¼, ¼). Each run begins with a rough one in PBEsol, which in a charged cell gives a BRMIX warning, as it starts from neutral atoms. Every run is a single point at a structure that r²SCAN relaxed in our DFT code, in a cell that a learned potential had quenched. A defect's structure is a minimum from a search about one site. It needn't be the lowest there, nor its charge the stable one. The cell has one defect for about 100 O, and a uniform background cancels any charge. Its O are matched to the perfect film's by the least movement, which also names any vacant site, and a distance from the defect is from the nearest of that site and its H. r²SCAN and LAK are meta-GGAs, and HSE06 is a screened hybrid. A hyperfine coupling, as ESR or ENDOR sees it, is between the cell's one unpaired electron and a nucleus, with the atoms at rest, scalar relativity and no spin–orbit coupling. It has an isotropic (Fermi contact) part and a dipolar one, and its principal values include both. The core's polarisation is included for O, and left out for the metals. The nuclear g-factors are 5.586 for ¹H, −0.758 for ¹⁷O, 1.231 for ¹¹⁵In, 1.344 for ⁶⁹Ga and 0.350 for ⁶⁷Zn, from PySCF's table. An atom's spin is that within its own sphere, so the atoms' spins add up to less than one, and H's small sphere holds only about 37% of a neutral H atom's. The spread is the share of the atoms over which the spin lies, by the participation ratio of their spins' sizes. The pattern's standard deviation is that in field of all the ESR lines together, resolved splittings included, from the couplings of all the cell's In, Ga and H, taken as those isotopes, over all directions, at a g of 2 and in a much greater field. It isn't one line's width, and where one nucleus gives most of it, ESR may see separate lines. In, Ga and Zn count as bonded to O within 2.65, 2.35 and 2.5 Å, and to H within 2.45, 2.2 and 2.25, and H to O within 1.3. Sites with no such form, which can be most of them, give no value. Two sites that lead to one form count once, and a quantity is over those that have it in all its methods.", "film's_making": "The film is modelled by 6 cubic, periodic and stoichiometric cells of 150 atoms, with no surface and no hydrogen of their own. A learned potential cooled each from a melt, at 30 K/ps from 1,900 to 700 K, at no pressure. Most compositions were cooled more slowly, but those like this one then tend to crystallise. 2 more of this film's cells were dropped for beginning to crystallise. r²SCAN relaxed the cells to zero pressure, though a cube keeps a shear stress of about 1 GPa, and aged them: it put a vacancy (neutral, and +2) or a proton at each O, or a hydride beside each metal atom, relaxed, undid that and relaxed again, and kept any form that was over 0.04 eV lower with no O–O or metal–metal bond. A wider search can still find lower ones. A sputtered or ALD film isn't made so, and its structure may differ.", "known_errors": "Such a form is almost never the stable one, and many sites have none. Of about 2,100, 99% lay over the mean of the two neighbouring charges in HSE06, and a neutral H atom by 1.7 to 3.2 eV. In eight small radicals in r²SCAN, each element's largest principal values were on average within 3% of those of PySCF with all electrons. In another, whose spin lies in a p orbital of O, r²SCAN's isotropic part there was 50% too large, and HSE06's 4%. At a Zn with spin in its d shell, the core's term that is left out can exceed the isotropic coupling. In six defects' cells in r²SCAN, four k-points moved the largest isotropic coupling by at most 3%, though in three the gap closed, so a larger cell, which wasn't tried, might not hold the electron so. LAK's and HSE06's values are at r²SCAN's structure, and would differ at their own. No second code has repeated a film.", "lab_check": "Against the largest principal values at ten nuclei, of interstitial Zn in ZnSe, H in CaF₂, muonium in MgO and the radicals ZnH, GaO and InO, HSE06's median miss was 5%, with eight within 30%, which passes our bars of 15% and three quarters. r²SCAN's was 5%, and LAK's 6%. But the only Ga and In among them, in GaO and InO, were 46 and 68% too small in HSE06, 30 and 44% in r²SCAN, and 10 and 12% in LAK. We found no measured coupling of a vacancy, or in a film.", "summary_of": "Hyperfine couplings", "density_g/cm³": 5.92, "cells": 4, "the standard deviation of the whole ESR pattern at charge 0 (with a neutral H atom or a hole on O), in mT": {"values": 10, "how_many_of_those_are_of_a_form_that": {"relaxes to another structure in HSE06, and ionises": 5, "relaxes to another structure in HSE06": 1}, "mean": {"r²SCAN": 13.3, "LAK": 12.9, "HSE06": 15.4}, "standard_deviation": {"r²SCAN": 5.6, "LAK": 4.9, "HSE06": 5.1}}, "¹H's isotropic coupling at an H that isn't a hydroxyl's at charge 0 (with a neutral H atom or a hole on O), in MHz": {"values": 10, "how_many_of_those_are_of_a_form_that": {"relaxes to another structure in HSE06, and ionises": 5, "relaxes to another structure in HSE06": 1}, "mean": {"r²SCAN": 607, "LAK": 593, "HSE06": 740}, "standard_deviation": {"r²SCAN": 185, "LAK": 190, "HSE06": 165}, "most": {"r²SCAN": 908, "LAK": 905, "HSE06": 991}}, "⁶⁷Zn's isotropic coupling at the metal with the most spin at charge 0 (with a neutral H atom or a hole on O), in MHz": {"values": 10, "how_many_of_those_are_of_a_form_that": {"relaxes to another structure in HSE06, and ionises": 5, "relaxes to another structure in HSE06": 1}, "mean": {"r²SCAN": -32, "LAK": -31, "HSE06": -39}, "standard_deviation": {"r²SCAN": 17, "LAK": 17, "HSE06": 22}, "most": {"r²SCAN": 2, "LAK": 1, "HSE06": 5}}}